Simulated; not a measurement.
{"formula": "Y2RhSe", "space_group": "Cmcm", "property": "optical response and colour of a metal", "method": {"name": "r²SCAN", "program": "dft", "known_error": "In our tests on 21 metals, its reflectance near 633 nm missed the measured one by 4 percentage points in the median, but by 19 to 28 in copper, TiN and AuAl₂, and in an earlier test by 38 in VN."}, "notes": ["The spectrum is that of independent particles, without local fields or spin–orbit coupling. The free electrons' damping isn't calculated, but taken as 0.1 eV. The transitions between bands are smeared by 0.1 eV, and their lifetimes, which would smooth peaks and dips, are left out.", "A reflectance is a flat surface's at normal incidence, and the colour is that of its mirror reflection in daylight. They and ε are means over polarisations. The film is free-standing and has that mean ε, and the sunlight is AM1.5G. The sphere is far smaller than the wavelength, and a value for a range is a mean over photon energy. The dip is the lowest clear local minimum from 390 to 750 nm, and its place is only rough.", "The lowest plasmon is taken as the first energy at which ε₁ rises through zero with an ε₂ under 2, or under 5 if that zero is sharp. The strongest peak of energy loss can lie far higher. Over 8 eV ε₁ often grazes zero, so the plasmon can be many eV wide, and another zero could have counted. Its energy hasn't been tested against measurement."], "values": {"unscreened_plasma_energy_of_free_electrons_eV": 3.61, "least_unscreened_plasma_energy_over_polarisations_eV": 1.68, "polarisation_of_plasmon_and_onset": "along a", "lowest_plasmon_eV": 12.61, "interband_onset_eV": null, "reflectance_percent": {"450 nm": 35, "550 nm": 44, "633 nm": 49, "650 nm": 48}, "permittivity_at_633_nm": {"ε1": 3.4, "ε2": 15}, "dip_in_reflectance": {"wavelength_nm": 400, "reflectance_percent": 33}, "interband_ε2": {"0.5 eV": 28, "0.75 eV": 11, "1 eV": 8.8, "1.25 eV": 12, "1.5 eV": 15, "2 eV": 15, "3 eV": 7.9, "5 eV": 8.2}, "colour_CIELAB": {"L*": 72, "a*": 4, "b*": 11, "C*": 12}, "sunlight_absorbed_by_an_opaque_piece_percent": 53, "daylight_through_a_10_nm_film_percent": 37, "width_of_hyperbolic_range_eV": 0.2, "absorption_of_a_small_sphere_in_water_um2_per_um3": {"400 to 700 nm": 19, "700 to 1350 nm": 7.8}, "mean_interband_ε2_from_800_to_2500_nm": 13}, "structure": {"cell": {"a": 3.927, "b": 22.395, "c": 4.173}, "sites": [["Y", "4c", 0, 0.0613, 0.25], ["Y", "4c", 0, 0.3292, 0.25], ["Rh", "4c", 0, 0.4551, 0.25], ["Se", "4c", 0, 0.1936, 0.25]], "relaxed_in": "r²SCAN", "starting_structure": "a calculated one from the Alexandria database"}, "ground_state": {"method": "r²SCAN", "program": "dft", "energy_above_hull_meV_per_atom": 24, "magnetic_order": "none"}, "notes_on_the_results": {"notes": ["The free electrons' plasma energy is 3.61 eV (4.4 along a, 1.7 along b and 4.1 along c). The plasmon is given for light polarised along a, where the crystal conducts best. That polarisation's ε₁ first rises through zero at 1.28 eV, but with an ε₂ of 7.5 that is too damped to count as a plasmon. The lowest zero that is sharp, or has little loss, is the plasmon at 12.61 eV.", "Up to 8 eV, the mean ε₂ of the transitions between bands has local peaks of 15 at 1.5 eV and 9.1 at 4.6 eV. For light polarised along a, the ε₂ of the transitions between bands is already over 1 at 0.3 eV, the lowest energy that is looked at, so no onset is given. A clear window, in which it stays under 1 just above the plasmon, is looked for only where the plasmon lies under 5 eV.", "At 633 nm, by axis, ε is 0.18 + 12i along a, 14 + 17i along b and −4.2 + 15i along c. Depending on the polarisation, it reflects 45% along a, 46% along b and 56% along c, a contrast of 11 points.", "Between 0.5 and 5 eV, a small sphere of it in water absorbs with its most prominent peak at 2.34 eV, where its cross-section for each volume is 24 μm² per μm³ and ε is −1.2 + 6.7i for the polarisation that absorbs most. By 5 eV that cross-section has risen further, to 52. The sphere's plasmon needs ε₁ near −3.5 and a small ε₂.", "From 0.88 eV to 1.08 eV the crystal is hyperbolic: ε₁ is negative for one polarisation and positive for another, and in both larger in size than ε₂. The loss matters least at 0.99 eV, where ε is −12 + 7.7i along a, 12 + 7.3i along b and 0.92 + 15i along c. Its lower end is set by the positive ε₁, and just beyond it ε is 7.3 + 7.4i along b. Its upper end is set by the negative ε₁, and just beyond it ε is −6.8 + 7.2i along a."]}, "run_times": {"this_property": ["r²SCAN single point with independent-particle optics (8 atoms, 432 k-points, 138 bands, k·p interpolation between the k-points): 97 s on 4 vCPUs (AMD EPYC)."]}}